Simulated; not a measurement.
{"formula": "Mg2Al3Ge", "space_group": "R-3m", "property": "orbital make-up of the electronic states", "method": {"name": "r²SCAN, with Löwdin's projections of the states", "program": "our DFT code", "known_error": "In our tests on 61 crystals, our DFT code and VASP agreed within 0.05 eV on a centre and 1 point on a share nine times in ten, but another choice of orbitals often changes a share by 10 to 60% of itself, and typically moves a centre by 0.1 eV, or by 0.3 for an early metal's d and 0.7 for a metal's p."}, "notes": ["Our DFT code projects the states on free atoms' orbitals, made orthogonal by Löwdin's method, and our own script averages over energy, so counts and shares are approximate.", "A shell's centre is the mean energy of the middle 80% of its filled states, over all its element's atoms, and its marks are the means around their 10% and 90% points. Its count includes its share of the bonds, so a formally empty shell has one too.", "Energies are from the Fermi level, and states are counted down to −17 eV. A shell may have gaps between its marks, so its centre is a mean and needn't be a level. Weight in a distant band can pull a mark far out, and the centre too.", "Densities of states are of both spins, and are converged to about 5%, except beside narrow peaks and in dips. Those at the Fermi level are averaged over about 0.1 eV, so beside a steep edge they take in its tail."], "caution": "Some of these results are doubtful; see the notes after them.", "values": {"filled_shells": {"Al 3p": {"electrons_per_atom": 2.5, "centre_eV": -4.11, "lower_mark_eV": -9.1, "upper_mark_eV": -0.9}, "Ge 4s": {"electrons_per_atom": 1.4, "centre_eV": -8.39, "lower_mark_eV": -11.3, "upper_mark_eV": -2.0}, "Ge 4p": {"electrons_per_atom": 3.2, "centre_eV": -3.97, "lower_mark_eV": -7.7, "upper_mark_eV": -0.9}}, "states_at_the_fermi_level_per_eV_per_atom": 0.41, "mean_states_per_eV_per_atom_in_ranges_from_the_fermi_level": {"−1.5 to 0 eV": 0.36, "−0.3 to 0 eV": 0.34, "0 to 0.3 eV": 0.39, "0 to 1.5 eV": 0.37}, "shares_at_the_fermi_level_percent": {"Al 3p": 35, "Ge 4p": 15, "Ge 4s": 4, "the rest": 46}, "states_at_the_fermi_level_per_eV_per_atom_of_its_element": {"Al 3p": 0.29, "Ge 4s": 0.089, "Ge 4p": 0.36}}, "structure": {"cell": {"a": 5.397, "c": 13.035}, "sites": [["Mg", "6c", 0, 0, 0.3772], ["Al", "9d", 0.5, 0, 0.5], ["Ge", "3a", 0, 0, 0]], "relaxed_in": "r²SCAN", "starting_structure": "a calculated one from the Alexandria database"}, "ground_state": {"method": "r²SCAN", "program": "our DFT code", "energy_above_hull_meV_per_atom": 192, "magnetic_order": "none"}, "notes_on_the_results": {"notes": ["Within 1.5 eV of the Fermi level the density of states, per eV and atom and averaged over about 0.1 eV, is highest (0.41) at the Fermi level. Within 1.5 eV of the Fermi level it is lowest (0.30) at −0.30 eV.", "The rest of the states lies in shells that aren't named, such as most elements' outer s, or in no orbital, as between the atoms. At the Fermi level it is so large that the named shells are a poor description. Most metals' empty p shells aren't projected on, so their neighbours' counts and shares take in part of that weight."]}, "run_times": {"this_property": ["Our DFT code, r²SCAN single point with density of states (6 atoms, 8×8×8 k-mesh, 15×15×15 k-mesh for the density of states): 13 s on 16 vCPUs (Intel Xeon)."]}}